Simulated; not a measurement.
{"formula": "La6AuIn", "space_group": "I4/mmm", "property": "optical response and colour of a metal", "method": {"name": "r²SCAN", "program": "dft", "known_error": "In our tests on 21 metals, its reflectance near 633 nm missed the measured one by 4 percentage points in the median, but by 19 to 28 in copper, TiN and AuAl₂, and in an earlier test by 38 in VN."}, "notes": ["The spectrum is that of independent particles, without local fields or spin–orbit coupling. The free electrons' damping isn't calculated, but taken as 0.1 eV. The transitions between bands are smeared by 0.1 eV, and their lifetimes, which would smooth peaks and dips, are left out.", "A reflectance is a flat surface's at normal incidence, and the colour is that of its mirror reflection in daylight. They and ε are means over polarisations. The film is free-standing and has that mean ε, and the sunlight is AM1.5G. The sphere is far smaller than the wavelength, and a value for a range is a mean over photon energy.", "r²SCAN misplaces the f levels of La, so the transitions from or to them are unreliable.", "The lowest plasmon is taken as the first energy at which ε₁ rises through zero with an ε₂ under 2, or under 5 if that zero is sharp. The strongest peak of energy loss can lie far higher. Over 8 eV ε₁ often grazes zero, so the plasmon can be many eV wide, and another zero could have counted. Its energy hasn't been tested against measurement."], "structure": {"cell": {"a": 5.636, "c": 16.264}, "sites": [["La", "4e", 0, 0, 0.277], ["La", "8g", 0, 0.5, 0.1091], ["Au", "2a", 0, 0, 0], ["In", "2b", 0, 0, 0.5]], "relaxed_in": "r²SCAN", "starting_structure": "a calculated one from the Alexandria database"}, "values": {"unscreened_plasma_energy_of_free_electrons_eV": 2.95, "least_unscreened_plasma_energy_over_polarisations_eV": 2.69, "polarisation_of_plasmon_and_onset": "across c", "lowest_plasmon_eV": 10.26, "interband_onset_eV": null, "reflectance_percent": {"450 nm": 66, "550 nm": 70, "633 nm": 69, "650 nm": 69}, "permittivity_at_633_nm": {"ε1": -12, "ε2": 23}, "interband_ε2": {"0.5 eV": 85, "0.75 eV": 70, "1 eV": 52, "1.25 eV": 48, "1.5 eV": 37, "2 eV": 23, "3 eV": 8.3, "5 eV": 4.7}, "plasmonic_quality_−ε1/ε2_at_633_nm": 0.53, "colour_CIELAB": {"L*": 87, "a*": -2, "b*": 3, "C*": 4}, "sunlight_absorbed_by_an_opaque_piece_percent": 31, "daylight_through_a_10_nm_film_percent": 20, "width_of_hyperbolic_range_eV": 0.0, "absorption_of_a_small_sphere_in_water_um2_per_um3": {"400 to 700 nm": 17, "700 to 1350 nm": 3.3}, "mean_interband_ε2_from_800_to_2500_nm": 57}, "ground_state": {"method": "r²SCAN", "program": "dft", "energy_above_hull_meV_per_atom": 90, "magnetic_order": "none"}, "notes_on_the_results": {"notes": ["The free electrons' plasma energy is 2.95 eV (3.1 across c and 2.7 along c). The plasmon is given for light polarised across c, where the crystal conducts best. That polarisation's ε₁ first rises through zero at 0.40 eV, but with an ε₂ of 114 that is too damped to count as a plasmon. The lowest zero that is sharp, or has little loss, is the plasmon at 10.26 eV.", "For light polarised across c, the ε₂ of the transitions between bands is already over 1 at 0.3 eV, the lowest energy that is looked at, so no onset is given. A clear window, in which it stays under 1 just above the plasmon, is looked for only where the plasmon lies under 5 eV.", "At 633 nm, depending on the polarisation, it reflects 71% across c and 65% along c, a contrast of 6 points.", "The absorption of a small sphere of it in water has no strong, clear peak between 0.5 and 5 eV, but rises to 99 μm² per μm³ by 5 eV. The sphere's plasmon needs ε₁ near −3.5 and a small ε₂.", "From 0.64 eV to 1.62 eV, ε₁ is negative for one polarisation and positive for another. But to count as hyperbolic it has to be larger in size than ε₂ in both, and no such range is 0.05 eV wide. Within that stretch it comes nearest at 1.48 eV, where ε is −21 + 39i across c and 5.0 + 35i along c."]}, "run_times": {"this_property": ["r²SCAN single point with independent-particle optics (8 atoms, 243 k-points, 192 bands, k·p interpolation between the k-points): 1.9 min on 4 vCPUs (AMD EPYC)."]}}